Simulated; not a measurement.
{"series": "Core levels of the products of the adsorption of F2 on the Cl-ended (100) faces of Si and Ge", "what_changes": "the share of Ge", "about": "These values are gathered from the members' own records, and the series may have further members that aren't given here. A pair of members is compared in the methods that have both. The methods disagree on it if two put it in opposite orders, each by more than any stated margin, and it's otherwise too close to tell if one is within that margin. Signs are counted likewise. A percentage is null where the mean size is within the margin. Agreement between methods doesn't show that they're right.", "quantities": [{"quantity": "F 1s binding energy from the clean face's vacuum level, in eV", "methods_and_checks": ["Plane-wave PAW DFT in VASP 6.6.1, as the difference of total energies with and without a core hole, corrected on a surface for the hole's periodic images. Each functional takes the same structure, which r²SCAN+rVV10 in our DFT code relaxed, mostly from a learned potential's proposal. Each element's binding energies are tied to one measured line, so the functionals' agreement on their size shows little, and it's their changes between members that test them. The runs have a frozen core, and on our test molecules r²SCAN's 2p shifts of Al, Si, P and S were on average 6 to 7% larger than all-electron PySCF's, by up to 0.6 eV, and some metals' were off by as large a share or more. A small shift whose initial- and final-state parts nearly cancel can be off by a larger one. A member with unlike atoms of an element gives the sort that its note names. Unless the quantity names an element, that atom can be of another element from one member to the next, as the one that binds comes first. Outside metals each face has its own zero, its vacuum level, so a change of binding energy between faces includes that of their potentials, and spectra wouldn't show it as it stands. Members can differ in their site and coverage, and their own records have the known errors."], "members": [{"member": "Si(100)-(2×1), with one Cl on each dimer atom", "note": "1s of F, bonded to Si of the surface; the mean of 1 at 691.08 and 1 at 691.81 in r²SCAN", "r²SCAN": 691.44, "HSE06": 691.37, "PBEsol": 691.32}, {"member": "Si₀.₅Ge₀.₅(100)-(2×1), with one Cl on each dimer atom", "note": "1s of F, bonded to Si of the surface; the mean of 1 at 691.19 and 1 at 691.54 in r²SCAN", "r²SCAN": 691.36, "HSE06": 691.27, "PBEsol": 691.23}], "agreement": {"margin": 0.1, "all methods": {"on_each_member's_sign": {"agree": 2, "disagree": 0}, "on_each_pair's_order": {"agree": 0, "disagree": 0, "too_close_to_tell": 1}}, "HSE06 against r²SCAN": {"on_each_member's_sign": {"agree": 2, "disagree": 0}, "on_each_pair's_order": {"agree": 0, "disagree": 0, "too_close_to_tell": 1}, "mean_difference": -0.08, "mean_absolute_difference_as_percent_of_the_mean_size": 0.0, "mean_absolute_difference_in_changes_between_members_as_percent_of_their_mean_size": null}, "PBEsol against r²SCAN": {"on_each_member's_sign": {"agree": 2, "disagree": 0}, "on_each_pair's_order": {"agree": 0, "disagree": 0, "too_close_to_tell": 1}, "mean_difference": -0.125, "mean_absolute_difference_as_percent_of_the_mean_size": 0.0, "mean_absolute_difference_in_changes_between_members_as_percent_of_their_mean_size": null}}}, {"quantity": "shift from free F2's F bonded to F, in eV", "methods_and_checks": ["Plane-wave PAW DFT in VASP 6.6.1, as the difference of total energies with and without a core hole, corrected on a surface for the hole's periodic images. Each functional takes the same structure, which r²SCAN+rVV10 in our DFT code relaxed, mostly from a learned potential's proposal. Each element's binding energies are tied to one measured line, so the functionals' agreement on their size shows little, and it's their changes between members that test them. The runs have a frozen core, and on our test molecules r²SCAN's 2p shifts of Al, Si, P and S were on average 6 to 7% larger than all-electron PySCF's, by up to 0.6 eV, and some metals' were off by as large a share or more. A small shift whose initial- and final-state parts nearly cancel can be off by a larger one. A member with unlike atoms of an element gives the sort that its note names. Unless the quantity names an element, that atom can be of another element from one member to the next, as the one that binds comes first. Outside metals each face has its own zero, its vacuum level, so a change of binding energy between faces includes that of their potentials, and spectra wouldn't show it as it stands. Members can differ in their site and coverage, and their own records have the known errors."], "members": [{"member": "Si(100)-(2×1), with one Cl on each dimer atom", "note": "1s of F, bonded to Si of the surface; the mean of 1 at -5.67 and 1 at -4.94 in r²SCAN; counted from free F2's F bonded to F", "r²SCAN": -5.3, "HSE06": -5.36, "PBEsol": -5.52}, {"member": "Si₀.₅Ge₀.₅(100)-(2×1), with one Cl on each dimer atom", "note": "1s of F, bonded to Si of the surface; the mean of 1 at -5.56 and 1 at -5.21 in r²SCAN; counted from free F2's F bonded to F", "r²SCAN": -5.39, "HSE06": -5.46, "PBEsol": -5.61}], "agreement": {"margin": 0.1, "all methods": {"on_each_member's_sign": {"agree": 2, "disagree": 0}, "on_each_pair's_order": {"agree": 0, "disagree": 0, "too_close_to_tell": 1}}, "HSE06 against r²SCAN": {"on_each_member's_sign": {"agree": 2, "disagree": 0}, "on_each_pair's_order": {"agree": 0, "disagree": 0, "too_close_to_tell": 1}, "mean_difference": -0.065, "mean_absolute_difference_as_percent_of_the_mean_size": 1.2, "mean_absolute_difference_in_changes_between_members_as_percent_of_their_mean_size": null}, "PBEsol against r²SCAN": {"on_each_member's_sign": {"agree": 2, "disagree": 0}, "on_each_pair's_order": {"agree": 0, "disagree": 0, "too_close_to_tell": 1}, "mean_difference": -0.22, "mean_absolute_difference_as_percent_of_the_mean_size": 4.1, "mean_absolute_difference_in_changes_between_members_as_percent_of_their_mean_size": null}}}, {"quantity": "shift from the substrate's own line, of a surface atom that the species has changed, in eV", "methods_and_checks": ["Plane-wave PAW DFT in VASP 6.6.1, as the difference of total energies with and without a core hole, corrected on a surface for the hole's periodic images. Each functional takes the same structure, which r²SCAN+rVV10 in our DFT code relaxed, mostly from a learned potential's proposal. Each element's binding energies are tied to one measured line, so the functionals' agreement on their size shows little, and it's their changes between members that test them. The runs have a frozen core, and on our test molecules r²SCAN's 2p shifts of Al, Si, P and S were on average 6 to 7% larger than all-electron PySCF's, by up to 0.6 eV, and some metals' were off by as large a share or more. A small shift whose initial- and final-state parts nearly cancel can be off by a larger one. A member with unlike atoms of an element gives the sort that its note names. Unless the quantity names an element, that atom can be of another element from one member to the next, as the one that binds comes first. Outside metals each face has its own zero, its vacuum level, so a change of binding energy between faces includes that of their potentials, and spectra wouldn't show it as it stands. Members can differ in their site and coverage, and their own records have the known errors."], "members": [{"member": "Si(100)-(2×1), with one Cl on each dimer atom", "note": "2p3/2 of surface Si bonded to Cl and 2 Si, and to F of the species", "r²SCAN": 1.97, "HSE06": 1.96, "PBEsol": 1.75}, {"member": "Si₀.₅Ge₀.₅(100)-(2×1), with one Cl on each dimer atom", "note": "2p3/2 of surface Si bonded to Cl and 2 Ge, and to F of the species", "r²SCAN": 1.79, "HSE06": 1.78, "PBEsol": 1.61}], "agreement": {"margin": 0.1, "all methods": {"on_each_member's_sign": {"agree": 2, "disagree": 0}, "on_each_pair's_order": {"agree": 1, "disagree": 0}}, "HSE06 against r²SCAN": {"on_each_member's_sign": {"agree": 2, "disagree": 0}, "on_each_pair's_order": {"agree": 1, "disagree": 0}, "mean_difference": -0.01, "mean_absolute_difference_as_percent_of_the_mean_size": 0.5, "mean_absolute_difference_in_changes_between_members_as_percent_of_their_mean_size": 0.0}, "PBEsol against r²SCAN": {"on_each_member's_sign": {"agree": 2, "disagree": 0}, "on_each_pair's_order": {"agree": 1, "disagree": 0}, "mean_difference": -0.2, "mean_absolute_difference_as_percent_of_the_mean_size": 10.6, "mean_absolute_difference_in_changes_between_members_as_percent_of_their_mean_size": 22.2}}}]}